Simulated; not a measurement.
{"film": "amorphous Zr₂Al₂O₇", "guest": "Cd", "method": "Plane-wave PAW DFT in our DFT code, at Γ, in fixed periodic cells with one added atom of the guest. Many starts were proposed by a learned potential, and r²SCAN found every structure here, with a cutoff of 330 eV, coarse grids and a held total spin. Energies are single points at those structures, with a free spin and the program's search for lower electronic states, in r²SCAN, r²SCAN+rVV10 and PBEsol at 570 eV, and in HSE06 and DD-PBE0 at 510 eV. (The cutoffs are smooth, and the program's warnings quote their upper ends, 10% higher.) Another method may prefer another site, spin or path than r²SCAN's. DD-PBE0 is PBE0 with 1/ε∞ of exact exchange, here 0.26. A full shell with a wide gap was tested for a magnetic state only in r²SCAN. There is no spin–orbit coupling, and no thermal or zero-point term. A cell's highest filled and lowest empty Kohn–Sham levels are given where they lie at the guest, shifted for its images, which can put them outside the gap.", "cells": "The film is modelled by 6 periodic cells, with no surface, which were chosen from 8 for a low energy and a wide gap. First the learned potential PET-MAD-S 1.6 quenched them from the melt at a median rate of about 60 K/ps, with springs to keep hot anions from pairing. r²SCAN, in an earlier build of our DFT code, then aged each by keeping whichever of over 100 local disturbances lowered it, and r²SCAN+rVV10 relaxed it to zero stress. This record uses 2 of them.", "check_against_measurements": "We found no measured energy of solution or charge level to check these against. Ten ions' bonds in silica, two silicate glasses and As₂Se₃ were a mean of 3.7% from those in X-ray absorption, and mostly too long, which missed our mark of 3%. The measured ions have compensating charges nearby, which these lack, and six are in a glass of another composition.", "known_errors": "Cells scatter by a median 0.14 eV, and in 10 trials another seed's first search moved the stablest energy by a mean of 0.15 eV (each about 6% of a typical one), and at worst by 0.65 eV. In cells four times as large, 9 energies at charge +1 moved by a mean of 0.02 eV (about 1%), 16 at +2 by 0.10 eV (2%), and 10 at higher charges by 0.25 eV (5%), and at worst by 0.53 eV. About a tenth of charged sites have a potential that is centred away from the guest, and can be further off. VASP's r²SCAN, at the same structures, differed from 21 energies of solution by a mean of 0.04 eV (1.5%). A search twice as hard found a site over 0.1 eV lower for 16 of 81 charges, and ended that much higher for 3. Real films have rarer and deeper sites, and other defects, than a few small cells do, and their density may differ.", "film_alone": {"atoms_in_a_cell": {"Al": 20, "O": 70, "Zr": 20}, "density_g_per_cm3": 4.74, "r²SCAN_permittivity_at_Γ_as_a_median_of_three_cells": {"static": 15.85, "optical": 3.91}, "gap_at_Γ_eV": {"r²SCAN": 4.27, "r²SCAN+rVV10": 4.26, "PBEsol": 3.74, "HSE06": 5.4, "DD-PBE0": 6.26}}, "definitions": "An energy of solution is that of moving one atom from its own crystal (hcp Cd, relaxed in each semilocal method on a dense mesh), or from the vacuum, to the lowest site found in a cell. Any electrons go to or from the middle of that method's gap. A real contact sets another Fermi level, and each eV higher adds the charge × 1 eV, so a negative energy needn't mean that the metal dissolves. A charge is the whole cell's, and needn't be the guest's oxidation state. Its images are corrected by Kumagai and Oba's scheme. Charges from 0 to +2 were tried. A learned potential relaxed over 100 starts in a cell, in its voids and its bonds, and at each charge r²SCAN relaxed the lowest few and some others. In cell 1 r²SCAN also started from low sites found there for W, Ca and Rh. In cell 2 r²SCAN also started from low sites found there for Sn, Ag and Mo. The guest replaces no atom, so a slow reaction with the film could end lower. A charge has values only if r²SCAN leaves no loose electron, hole or spin in the film in at least half of the cells, though the film's own bonds may take up or give a pair of electrons. A level under 0 or over the gap lies in a band. Two of the film's atoms count as bonded up to 0.33 Å over their covalent radii's sum, unless both are Si, Ge, B or P and they share two or more N, O or C neighbours. A bond is listed as broken or made only if their distance also changes by over 0.5 Å, and a metal's contacts with metals, Si or Ge aren't listed.", "stablest_charge_at_mid-gap": {"r²SCAN": "+2", "r²SCAN+rVV10": "+2", "PBEsol": "+2", "HSE06": "+2", "DD-PBE0": "+2"}, "its_mean_energy_of_solution_eV": {"from_its_crystal": {"r²SCAN": -0.02, "r²SCAN+rVV10": -0.21, "PBEsol": 0.1}, "from_the_free_atom": {"r²SCAN": -1.09, "r²SCAN+rVV10": -1.54, "PBEsol": -1.09, "HSE06": -1.22, "DD-PBE0": -1.33}}, "methods_agree_on": {"the_sign_from_its_crystal": false, "the_sign_from_the_free_atom": true}, "by_charge": {"+2": {"mean_from_its_crystal_eV": {"r²SCAN": -0.02, "r²SCAN+rVV10": -0.21, "PBEsol": 0.1}, "mean_from_the_free_atom_eV": {"r²SCAN": -1.09, "r²SCAN+rVV10": -1.54, "PBEsol": -1.09, "HSE06": -1.22, "DD-PBE0": -1.33}, "r²SCAN_lowest_sites": {"cell 1": {"from_its_crystal_eV": 0.07, "charge_correction_in_that_eV": 0.21, "film's_bonds_changed": {"broken": {"Al–O": 10, "Zr–O": 21}, "made": {"Al–O": 10, "Zr–O": 24}}, "neighbours_Å": "O 2.17, O 2.21, O 2.22, O 2.39, O 2.42, O 2.67", "guest's_Bader_charge_e": 1.3, "cell's_moment_μB": 0, "atoms_within_3.6_Å_of_the_guest_xyz": "O -0.52 1.17 -1.75; O 1.03 1.54 1.21; O -1.04 -1.95 -0.26; O 2.37 0.01 -0.35; O 0.96 -1.72 1.41; O -1.13 -0.13 2.42; O -2.83 0.67 -0.01; Al 2.46 1.80 0.06; Zr -1.01 -2.20 1.96; Zr 2.34 -0.29 2.12; Al -0.30 2.93 -1.39; O 1.55 2.57 -1.38; O -1.78 -1.23 -2.52; Zr -3.00 -1.31 -0.71; O 1.85 -2.44 -1.43; Al 2.80 -0.95 -1.75; Al -0.01 2.94 1.80; Zr -0.17 -2.63 -2.24"}, "cell 2": {"from_its_crystal_eV": -0.11, "charge_correction_in_that_eV": 0.19, "film's_bonds_changed": {"broken": {"Al–O": 7, "Zr–O": 6}, "made": {"Al–O": 7, "Zr–O": 7}}, "neighbours_Å": "O 2.05, O 2.16, O 2.19, O 2.24, O 2.42", "guest's_Bader_charge_e": 1.28, "cell's_moment_μB": 0, "atoms_within_3.6_Å_of_the_guest_xyz": "O 0.18 -2.04 -0.08; O -1.59 1.23 -0.78; O 1.39 1.63 -0.46; O 0.27 1.11 1.93; O 1.10 -0.52 -2.09; Al 0.89 2.64 1.26; Al -2.87 1.13 0.41; O -2.46 0.25 1.95; Zr 2.15 -2.18 -0.98; Zr 0.02 2.77 -1.71; Al 2.46 0.83 -1.98; Zr -0.44 -0.01 3.31; O -1.90 -1.18 -2.62; O -0.29 3.48 0.22; O 2.52 -2.21 1.09; Zr -1.01 -3.27 0.91; O -0.94 1.34 -3.18"}}}}, "charges_with_no_value": {"0": "In r²SCAN an electron lies in the film, away from the guest, in most or all of the cells.", "+1": "In r²SCAN an electron lies in the film, away from the guest, in most or all of the cells."}, "doubts": ["Some of these results are doubtful; see the notes after them."], "notes_on_the_results": {"doubts": ["At charge +2 in cell 1, the film ends 0.29 eV lower in r²SCAN once the guest is taken out again, and that gain isn't counted."]}, "run_times": ["the guest's starting places, by geometry alone, 2 runs: 6 s each on 4 vCPUs (AMD EPYC 9755).", "relaxations with a learned potential, and not DFT, 12 runs (111 atoms): 5 to 20 s each on one shared H100.", "relaxations at each charge, in r²SCAN at the searches' cutoff, in our DFT code, 2 runs (111 atoms): 62 to 69 s each on one H100.", "relaxations at each charge, in r²SCAN at the searches' cutoff, in our DFT code, 9 runs (111 atoms): 165 to 713 s each on 4 vCPUs (AMD EPYC 9755).", "relaxations of the film with the guest taken out, in r²SCAN at the searches' cutoff, in our DFT code, 5 runs (110 atoms): 302 to 494 s each on 4 vCPUs (AMD EPYC 9755).", "single points in r²SCAN, with the search for lower states, in our DFT code, 5 runs (110 atoms): 80 to 229 s each on 8 vCPUs (AMD EPYC 9755).", "single points in r²SCAN, then r²SCAN+rVV10, then PBEsol, with the search for lower states, in our DFT code, 8 runs (110 to 111 atoms): 90 to 453 s each on 8 vCPUs (AMD EPYC, AMD EPYC 9755).", "single points in HSE06, then DD-PBE0, with the search for lower states, in our DFT code, 2 runs (110 atoms): 14 to 20 s each on one H200.", "single points in HSE06, then DD-PBE0, with the search for lower states, in our DFT code, 6 runs (111 atoms): 16 to 48 s each on one H100.", "the free atom in r²SCAN, in our DFT code (1 atoms): 21 s on 8 vCPUs (AMD EPYC).", "the free atom in r²SCAN+rVV10, in our DFT code (1 atoms): 33 s on 8 vCPUs (AMD EPYC).", "the free atom in PBEsol, in our DFT code (1 atoms): 8 s on 8 vCPUs (AMD EPYC).", "the free atom in HSE06, in our DFT code (1 atoms): 29 s on 8 vCPUs (AMD EPYC).", "the free atom in DD-PBE0, in our DFT code (1 atoms): 39 s on 8 vCPUs (AMD EPYC 9755).", "the guest's own crystal, relaxed in r²SCAN, in our DFT code (2 atoms): 21 s on 8 vCPUs (AMD EPYC).", "the guest's own crystal, relaxed in r²SCAN+rVV10, in our DFT code (2 atoms): 26 s on 8 vCPUs (AMD EPYC).", "the guest's own crystal, relaxed in PBEsol, in our DFT code (2 atoms): 16 s on 8 vCPUs (AMD EPYC)."]}